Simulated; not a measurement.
{"subject": "Diffusion of one S adatom on bare TiN(111), ending in Ti", "series": ["Adatoms on bare TiN(111), ending in Ti, in which the adatom changes", "S adatoms on bare faces of compounds and semiconductors, in which the substrate changes"], "substrate": "The cell has Ti₄₈N₃₆O₁₂ and one adatom, in 10.35 × 10.35 Å at 120°, and is 23.7 Å high. The slab was cut from the bulk crystal, with 7 atomic layers, of which 4 are Ti. The lowest 3 are held at the bulk's places. A held layer of O covers its back. Its lattice constants are r²SCAN+rVV10's. This slab's lowest state is magnetic in r²SCAN+rVV10, and more weakly so in RPBE, which wasn't checked against a measurement. In rev-vdW-DF2 the slab's moments of over 0.3 μB are all parallel. The clean slab was relaxed in each semilocal method, also from one random shake, which found nothing lower by over 0.02 eV.", "method": {"rev-vdW-DF2": "Plane-wave PAW in the DFT code, with a cutoff of 510 eV (the middle of a smooth one), 3 × 3 k-points centred on Γ, Gaussian smearing of 0.15 eV extrapolated to zero, and a dipole correction. Spin is collinear, with a free moment. Each site and saddle is converged to 0.03 eV/Å on DFT's own forces, and each saddle's DFT curvature along its path is negative or nearly zero, unless a doubt says otherwise. Forces had an SCF tolerance of 1e-6 eV an atom, which is looser than the default. Each energy had the default, and the program's search for lower electronic states. In a magnetic slab that search keeps the order of the slab's moments.", "r²SCAN+rVV10": "Converged in the same way in the same cell, with a cutoff of 570 eV. Its points began at rev-vdW-DF2's, and it had no search of its own for other sites or paths.", "RPBE": "Converged in the same way in the same cell, with a cutoff of 510 eV. Its points began at rev-vdW-DF2's, and it had no search of its own for other sites or paths.", "search": "The learned potential PET-MAD-S v1.6.0 and then PET-OMAD-S v1.0.0, corrected to this case's 21 rev-vdW-DF2 points, proposed the structures. From 6 unlike places it found 2 sites and traced 2 paths between sites. Exchange with the surface's atoms isn't covered. Every energy here is DFT's, but which sites a saddle joins, and the stability of each point in other directions, rest on that corrected potential.", "left_out": "The energies have no zero-point or thermal part, and no spin–orbit coupling. The cell is neutral, and the surface has no defects but those named."}, "known_errors": ["Against 87 measured barriers on flat faces, mostly of metals, r²SCAN+rVV10's median error is 26% (0.08 eV), more often too high than too low, which misses our mark of 20%. Between cases that share an adatom or a substrate and differ by over 0.1 eV, it has the right order in 169 of 186 pairs, with a mean error of 47% of the mean difference. The measurements have errors too, and those of different laboratories sometimes differ severalfold. Only 9 of them aren't on metals (Ge(001), Si(001), TiO2(110), graphene), and there the median error is 31% (0.09 eV), or 26% in PBEsol.", "Against 26 measured adsorption energies of metal atoms, nearly all on metals, r²SCAN+rVV10's median error is 26% (0.53 eV; always guessing the measured median gives 15%), and it binds too strongly in 21. That misses our mark of 10%.", "A harder search from other starts, begun on another potential, was made for 19 random cases of this sort (4 slower ones, on the less symmetric faces above all, had not ended, and may do worse). It changed 1 of 18 barriers by over 0.03 eV (+0.12 eV), and 3 more had a value in only one of the searches. Rearranged structures are only met by chance, and it met one over 0.1 eV below the usual search's lowest in 4 of those cases. In one its lowest site was 0.1 eV (3%) lower.", "Thicker or wider slabs of this sort weren't tried with an adatom."], "meanings": "An adsorption energy is from the clean slab and the free atom, and is negative where the atom binds. A barrier for hopping is the highest saddle on the lowest route that was found from the adatom's lowest site to a copy of it, less that site's energy. A structure counts as rearranged, and not as a site, if an atom of the slab has left its place, or if the adatom lies over 2 Å below where it would touch the slab from above (by covalent radii).", "doubts": ["Some of these results are doubtful; see the notes after them."], "energies_eV": {"barrier for hopping, in the easiest direction": {"rev-vdW-DF2": 0.166, "r²SCAN+rVV10": 0.28, "RPBE": 0.163}, "adsorption energy": {"rev-vdW-DF2": -6.902, "r²SCAN+rVV10": -7.022, "RPBE": -6.272}}, "agreement_between_methods": ["The barrier for hopping spans 0.117 eV among these 3 methods, or 58% of their mean size.", "The adsorption energy spans 0.750 eV among these 3 methods, or 11% of their mean size.", "They agree on the sign of each energy that more than one of them gives."], "rates_per_second": {"about": "At 25, 100, 250 and 400 °C, for crossing one copy of that saddle from the site that its barrier counts from, by transition-state theory with no tunnelling or recrossing. Every method takes rev-vdW-DF2's prefactors, which treat the adatom alone, on a held slab, as a quantum harmonic oscillator. The prefactors haven't been checked against measurements, and an error of 0.1 eV in a barrier changes a rate 49-fold at 25 °C and 5.6-fold at 400 °C.", "hopping, in the easiest direction": {"prefactor": "2.2e12, 2.2e12, 2.2e12, 2.2e12 (from vibrations of 3.7, 3.8 and 9.9 THz at the site, and 6.1 and 10.1 THz across the saddle)", "note": "The barrier is under 3 kT from 400 °C in rev-vdW-DF2 and RPBE. The motion is then no longer by separate hops, and the rate is only a scale.", "rev-vdW-DF2": "3.4e9, 1.3e10, 5.6e10, 1.3e11", "r²SCAN+rVV10": "4.0e7, 3.6e8, 4.4e9, 1.8e10", "RPBE": "3.8e9, 1.4e10, 5.9e10, 1.3e11", "fastest_over_slowest": "95, 38, 13, 7.5"}}, "routes_in_rev-vdW-DF2": {"barrier for hopping, in the easiest direction": "Routes of this height span the whole plane. On the corrected potential one of them has 2 moves, of 1.7 and 1.7 Å, and advances by (2.6, 1.5) Å."}, "sites_and_saddles_in_rev-vdW-DF2": {"lowest site": {"nearest_neighbours_A": "2 Ti at 2.42, 1 Ti at 2.43", "height_over_the_clean_slab's_outermost_atom_A": 1.74, "most_displaced_atom_of_the_slab": "Ti, by 0.03 Å", "adatom's_Bader_charge_e": -1.13, "adatom's_Hirshfeld_moment_muB_along_the_top_layer's": 0.04, "change_in_the_work_function_eV": 0.15, "atoms_around_the_adatom_A": "S 0.00 0.00 0.00; Ti 0.85 1.48 -1.72; Ti 0.85 -1.48 -1.72; Ti -1.71 0.00 -1.72; N 1.72 0.00 -2.85; N -0.87 1.49 -2.85; N -0.87 -1.50 -2.84; Ti 3.46 0.00 -1.75; Ti -1.73 3.00 -1.75; Ti -1.74 -3.00 -1.75; Ti 0.00 0.00 -4.07"}, "saddle of the hop": {"energy_over_the_lowest_site_eV": 0.166, "nearest_neighbours_A": "2 Ti at 2.35, 1 Ti at 2.78", "height_over_the_clean_slab's_outermost_atom_A": 1.78, "most_displaced_atom_of_the_slab": "Ti, by 0.07 Å", "adatom's_Bader_charge_e": -1.09, "adatom's_Hirshfeld_moment_muB_along_the_top_layer's": 0.01, "change_in_the_work_function_eV": 0.15, "adatom's_rough_share_of_the_motion_along_the_path": 0.98, "atoms_around_the_adatom_A": "S 0.00 0.00 0.00; Ti 1.47 0.45 -1.77; Ti -1.12 -1.05 -1.77; Ti -1.08 1.87 -1.74; N -0.25 0.43 -2.95; Ti 1.48 -2.56 -1.77; N 2.33 -1.07 -2.87; N -0.24 -2.55 -2.87; Ti 1.49 3.42 -1.78; Ti -3.71 0.42 -1.78"}}, "clean_surface": {"work_function_eV": {"rev-vdW-DF2": 4.71, "r²SCAN+rVV10": 4.57, "RPBE": 4.34}, "top_layer's_d_band_centre_from_the_Fermi_level_eV": {"rev-vdW-DF2": {"Ti": 1.06}}, "largest_Hirshfeld_moment_of_an_atom_muB": {"rev-vdW-DF2": 0.62, "r²SCAN+rVV10": 0.79, "RPBE": 0.7}}, "free_atom": {"moment_muB": {"rev-vdW-DF2": 2.0, "r²SCAN+rVV10": 2.0, "RPBE": 2.0}}, "notes_on_the_results": {"doubts": ["For the lowest site and saddle of the hop, the program warned in rev-vdW-DF2 that it couldn't confirm the electronic state as the lowest.", "For the saddle of the hop, the program warned in r²SCAN+rVV10 that it couldn't confirm the electronic state as the lowest.", "For the lowest site and saddle of the hop, the program warned in RPBE that it couldn't confirm the electronic state as the lowest."]}, "run_times": ["r²SCAN+rVV10 relaxation of a clean slab (96 atoms): 1,383 s on 16 vCPUs (AMD EPYC).", "rev-vdW-DF2 relaxation of a clean slab, 2 runs (96 atoms): 55 to 459 s each on 16 vCPUs (AMD EPYC).", "search for sites and paths on the learned potential PET-MAD-S v1.6.0 (97 atoms): 149 s on 8 vCPUs (AMD EPYC).", "rev-vdW-DF2 single points that steer the search in the DFT code, 2 runs (97 atoms): 252 to 261 s each on 16 vCPUs (AMD EPYC).", "search for sites and paths on the learned potential PET-OMAD-S v1.0.0, corrected to the DFT points so far, 2 runs (97 atoms): 196 to 295 s each on 8 vCPUs (AMD EPYC).", "rev-vdW-DF2 points that settle a minimum, and its search for lower states, in the DFT code, 2 runs (97 atoms): 654 to 1,647 s each on 16 vCPUs (AMD EPYC, Intel Xeon).", "rev-vdW-DF2 points that settle a saddle, and its search for lower states, in the DFT code (97 atoms): 4,643 s on 16 vCPUs (Intel Xeon).", "rev-vdW-DF2 single point of a clean slab, with the search for lower states, in the DFT code (96 atoms): 538 s on 16 vCPUs (AMD EPYC).", "rev-vdW-DF2 states of a free atom in the DFT code (1 atoms): 233 s on 8 vCPUs (AMD EPYC 9755).", "rev-vdW-DF2 single points for the adatom's vibrations in the DFT code, 2 runs (97 atoms): 697 to 1,113 s each on 16 vCPUs (AMD EPYC 9755, Intel Xeon).", "r²SCAN+rVV10 single point of a clean slab, with the search for lower states, in the DFT code (96 atoms): 1,180 s on 16 vCPUs (AMD EPYC).", "r²SCAN+rVV10 states of a free atom in the DFT code (1 atoms): 321 s on 8 vCPUs (AMD EPYC).", "r²SCAN+rVV10 points that settle a minimum, and its search for lower states, in the DFT code, 2 runs (97 atoms): 519 to 594 s each on 32 vCPUs (AMD EPYC).", "r²SCAN+rVV10 points that settle a saddle, and its search for lower states, in the DFT code (97 atoms): 2,181 s on 32 vCPUs (AMD EPYC).", "RPBE relaxation of a clean slab, 2 runs (96 atoms): 45 to 466 s each on 16 vCPUs (AMD EPYC).", "RPBE single point of a clean slab, with the search for lower states, in the DFT code (96 atoms): 516 s on 16 vCPUs (AMD EPYC).", "RPBE states of a free atom in the DFT code (1 atoms): 69 s on 8 vCPUs (AMD EPYC 9755).", "RPBE points that settle a minimum, and its search for lower states, in the DFT code, 2 runs (97 atoms): 708 to 1,290 s each on 16 vCPUs (AMD EPYC, Intel Xeon).", "RPBE points that settle a saddle, and its search for lower states, in the DFT code (97 atoms): 1,213 s on 16 vCPUs (AMD EPYC)."]}